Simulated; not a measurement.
{"formula": "Ga2Se3", "space_group": "Cc", "property": "Pockels effect", "method": {"name": "r²SCAN perturbation theory for χ⁽²⁾, the Raman tensors, the Born charges and the vibrations at Γ, in a clamped cell at 0 K and at low optical frequency", "program": "Our DFT code, with our own scripts for combining those by Veithen, Gonze and Ghosez's formula", "known_error": "In our tests on ten bulk crystals with gaps over 1.5 eV in r²SCAN, a main entry was typically 16% from the measured one and 0.6 to 1.3 times it, but three or four times off against films of AlN and GaN, and other entries were rougher."}, "notes": ["r is in Voigt's notation, with x along a, y along b and z normal to both. Symmetry gives the entries that aren't listed, and all change sign in the inverted crystal.", "Each largest value is over all polarisations of the light and directions of the field. The field's sense, which isn't given, is the one that makes r positive, and its parts' signs follow that.", "A field E changes the refractive index n by −n³rE/2.", "The electrons' and the ions' parts are given for the six largest entries only.", "The remaining notes are on the crystal's structure and ground state.", "The gap in r²SCAN is typically 20 to 30% too narrow, by our tests."], "caution": "The crystal's structure or ground state is in some doubt; see the notes after the results.", "structure": {"cell": {"a": 6.727, "b": 11.827, "c": 6.695, "beta": 108.64}, "sites": [["Ga", "4a", 0, 0.0852, 0], ["Ga", "4a", 0.0321, 0.2512, 0.5035], ["Se", "4a", 0.1341, 0.4146, 0.3634], ["Se", "4a", 0.145, 0.2566, 0.8899], ["Se", "4a", 0.1619, 0.0781, 0.3851]], "relaxed_in": "r²SCAN", "starting_structure": "a measured one from the Crystallography Open Database"}, "values": {"largest_r_pm_per_V": 8.12, "largest_n3r_pm_per_V": 155, "largest_n3r_over_the_permittivity_along_the_field_pm_per_V": 13.4, "of_the_largest_r": {"light_polarised": "at θ = 2° from z and φ = 0° from x", "field": "at θ = 3° from z and φ = 180° from x", "electrons_part_pm_per_V": 6.12, "ions_part_pm_per_V": 1.99, "clamped_permittivity_along_the_field": 11.7, "vibrations_that_give_most": [{"frequency_cm-1": 80, "part_pm_per_V": 1.08, "kinetic_energy": "73% on Se and 27% on Ga"}, {"frequency_cm-1": 57, "part_pm_per_V": 1.08, "kinetic_energy": "70% on Se and 30% on Ga"}, {"frequency_cm-1": 149, "part_pm_per_V": 0.77, "kinetic_energy": "87% on Se and 13% on Ga"}]}, "of_the_largest_n3r_over_the_permittivity": {"light_polarised": "at θ = 2° from z and φ = 180° from x", "field": "at θ = 9° from z and φ = 0° from x", "refractive_index": 2.675, "r_pm_per_V": 7.95, "electrons_part_pm_per_V": 6.06, "ions_part_pm_per_V": 1.89, "clamped_permittivity_along_the_field": 11.4, "vibrations_that_give_most": [{"frequency_cm-1": 57, "part_pm_per_V": 1.03, "kinetic_energy": "70% on Se and 30% on Ga"}, {"frequency_cm-1": 80, "part_pm_per_V": 1.01, "kinetic_energy": "73% on Se and 27% on Ga"}]}, "r_pm_per_V": {"r33": -8.1, "r21": -3.86, "r62": -3.74, "r23": 3.61, "r11": 3.12, "r42": 2.91, "r13": 2.2, "r51": 1.99, "r31": 0.32, "r53": -0.2}, "electrons_parts_pm_per_V": {"r33": -6.12, "r21": -3.5, "r62": -3.4, "r23": 2.52, "r11": 3.15, "r42": 2.32}, "ions_parts_pm_per_V": {"r33": -1.98, "r21": -0.36, "r62": -0.33, "r23": 1.09, "r11": -0.03, "r42": 0.6}, "refractive_indices_for_light_polarised": {"along b": 2.605, "at θ = 66° from z and φ = 0° from x": 2.611, "at θ = 24° from z and φ = 180° from x": 2.686}}, "measured": ["Measured on Ga2Se3 (F-43m): refractive index 2.7 (Wemple-DiDomenico fit to the index from reflectance below the gap)."], "ground_state": {"method": "r²SCAN", "program": "our DFT code", "energy_above_hull_meV_per_atom": 0, "magnetic_order": "none"}, "notes_on_the_results": {"notes": ["The electrons' response keeps r²SCAN's own gap, which is about 1.6 eV on its k-mesh, though a mesh can miss the band edges. The cell is clamped, as above its acoustic resonances, so the part that a piezoelectric strain adds is left out.", "The product n³r is largest for about the same light and field as r.", "The remaining notes are on the crystal's structure and ground state.", "Only estimates put some other structures of this formula higher, so one may still be lower. They rest partly on a stored DFT result in VASP's r²SCAN, shifted by a fit to the scale of our DFT code's r²SCAN, and partly on a structure that a learned potential relaxed, and DFT didn't."]}, "run_times": {"this_property": ["Our DFT code, r²SCAN DFPT Raman tensors and χ⁽²⁾ with their ground state (10 atoms, 4×4×4 k-mesh, 10×10×10 k-mesh for the field's response in a reduced basis): 89 min on 32 vCPUs (Intel Xeon).", "Our DFT code, r²SCAN DFPT Γ-point phonons, permittivity and Born charges with their ground state (10 atoms, 4×4×4 k-mesh, 8×8×8 k-mesh for the field's response in a reduced basis): 15 min on 16 vCPUs (Intel Xeon).", "Together these used 52 vCPU-hours."]}}